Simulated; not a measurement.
{"formula": "C4H14Li2O12P4", "space_group": "C2/c", "property": "Seebeck coefficient against doping and temperature", "of": {"carriers": "electrons"}, "method": {"name": "Boltzmann equation at a constant relaxation time, on HSE06's bands with spin–orbit coupling, as our own script fitted them to its levels and r²SCAN's", "program": "The DFT code and BoltzTraP2 26.3.1", "known_error": "In our only tests with gaps over 1 eV in r²SCAN, on three oxides and TiCoSb, whose gaps reach 2.2 eV, it fell short of all 14 measured coefficients, typically by a third."}, "notes": ["BoltzTraP2 interpolated the bands from 244 k-points that symmetry leaves distinct, and misses further points near the edges by about 6 meV.", "Each mass is that of one parabolic band with as many electrons and the same conductivity or Seebeck coefficient.", "The values without an axis are for grains of all orientations side by side. In so low a symmetry the axes are the conductivity's principal ones, which are found anew at each doping and temperature.", "While one sign of carrier conducts, the coefficient depends on how the relaxation time changes with energy, and not on its length. The second set of values has scattering in proportion to the density of states, which in doped crystals missed measurements by more, nearly always falling short, and sometimes had the wrong sign.", "The highest power factor is sought among the dopings of 10¹⁷ to 10²¹ per cm³ that give the coefficient the carriers' own sign, and leave the Fermi level within 0.5 eV of the gap.", "Doping only moves the Fermi level in the static crystal's bands, which is crude at 10²¹ per cm³. Phonon drag and polarons are left out, and whether the crystal can be so doped or so heated isn't calculated.", "The remaining notes are on the crystal's structure and ground state.", "Another structure of this formula may hold other molecules, as an isomer does, and then isn't a form of the same compound.", "The gap in r²SCAN+rVV10 is typically 20 to 30% too narrow, by our tests."], "caution": "Some of these results are doubtful; see the notes after them.", "structure": {"cell": {"a": 16.465, "b": 8.95, "c": 4.763, "beta": 107.18}, "sites": [["Li", "4e", 0, 0.0046, 0.25], ["H", "4e", 0, 0.6451, 0.25], ["H", "8f", 0.1134, 0.3475, 0.4699], ["H", "8f", 0.2017, 0.132, 0.7775], ["H", "8f", 0.246, 0.1013, 0.1584], ["C", "8f", 0.2186, 0.1862, 0.9927], ["P", "8f", 0.1207, 0.2448, 0.0499], ["O", "8f", 0.0664, 0.113, 0.0712], ["O", "8f", 0.076, 0.3512, 0.7956], ["O", "8f", 0.1517, 0.3341, 0.3478]], "relaxed_in": "r²SCAN+rVV10", "starting_structure": "a measured one from the Crystallography Open Database"}, "values": {"net_doping_per_cm3": [1e+18, 1e+19, 1e+20, 1e+21], "seebeck_coefficient_microvolt_per_K": {"300 K": [-451, -257, -95, -21], "600 K": [-542, -345, -162, -38], "900 K": [-594, -397, -207, -53]}, "seebeck_coefficient_with_scattering_by_density_of_states_microvolt_per_K": {"300 K": [-401, -211, -64, -11], "600 K": [-491, -295, -118, -17], "900 K": [-542, -344, -157, -28]}, "seebeck_coefficient_by_axis_microvolt_per_K": {"best conducting": {"300 K": [-452, -258, -96, -26], "600 K": [-544, -347, -164, -50], "900 K": [-600, -402, -213, -70]}, "second": {"300 K": [-449, -255, -91, -25], "600 K": [-535, -338, -166, -37], "900 K": [-600, -402, -212, -47]}, "third": {"300 K": [-452, -259, -96, -1], "600 K": [-545, -348, -153, -4], "900 K": [-580, -382, -190, -11]}}, "conductivity_over_relaxation_time_1e18_per_ohm_m_s": {"300 K": [0.039, 0.39, 3.8, 30], "600 K": [0.038, 0.38, 3.7, 28], "900 K": [0.036, 0.36, 3.5, 27]}, "conductivity_over_relaxation_time_by_axis_1e18_per_ohm_m_s": {"best conducting": {"300 K": [0.052, 0.52, 5.1, 43], "600 K": [0.051, 0.51, 5.0, 43], "900 K": [0.049, 0.49, 4.8, 42]}, "second": {"300 K": [0.034, 0.34, 3.2, 29], "600 K": [0.032, 0.32, 3.0, 27], "900 K": [0.03, 0.3, 3.0, 25]}, "third": {"300 K": [0.032, 0.31, 3.1, 17], "600 K": [0.031, 0.31, 3.0, 16], "900 K": [0.029, 0.29, 2.7, 14]}}, "fermi_level_above_the_conduction_band_bottom_eV": {"300 K": [-0.07, 0.0, 0.1, 0.44], "600 K": [-0.2, -0.07, 0.08, 0.43], "900 K": [-0.35, -0.16, 0.04, 0.42]}, "conductivity_mass_in_electron_masses": {"300 K": [0.72, 0.72, 0.74, 0.95], "600 K": [0.75, 0.75, 0.77, 0.99], "900 K": [0.78, 0.78, 0.8, 1.0]}, "seebeck_mass_in_electron_masses": {"300 K": [0.72, 0.72, 0.73, 0.7], "600 K": [0.73, 0.73, 0.73, 0.63], "900 K": [0.73, 0.73, 0.73, 0.6]}, "highest_power_factor_over_relaxation_time_1e10_W_per_m_K2_s": {"300 K": 3.6, "600 K": 9.8, "900 K": 16}, "doping_at_that_power_factor_per_cm3": {"300 K": 5e+19, "600 K": 1e+20, "900 K": 2e+20}, "seebeck_coefficient_at_that_power_factor_microvolt_per_K": {"300 K": -131, "600 K": -136, "900 K": -150}, "gap_of_these_bands_eV": 7.52}, "ground_state": {"method": "r²SCAN+rVV10", "program": "dft", "energy_above_hull_meV_per_atom": 44, "magnetic_order": "none"}, "notes_on_the_results": {"notes": ["The bands are r²SCAN's, corrected by a fit to HSE06's own levels at 48 k-points. Near the edges the fit misses a point that is left out of it by about 17 meV, on average.", "The bands have a gap of 7.52 eV, against a gap of 6.38 eV in r²SCAN with spin–orbit coupling.", "Within 0.3 eV of their bottom, the conduction bands have minima at Γ (one valley). Near the valence band's top the fit misses one of HSE06's own levels by 35 meV.", "The remaining notes are on the crystal's structure and ground state.", "The crystal's relaxation moved far from the starting structure.", "Its cell's c ends 12% shorter than in the measured structure from which it began, which is beyond the usual error.", "Another structure of this formula, in space group C2/c too but with its atoms arranged differently, lies 16 meV per atom below the crystal."]}, "run_times": {"this_property": ["r²SCAN single point (36 atoms, 40 k-points): 12 s on 4 vCPUs (AMD EPYC).", "r²SCAN single point (36 atoms, 135 k-points): 12 s on 16 vCPUs (AMD EPYC).", "r²SCAN single point with band energies, 2 runs (36 atoms, 40 k-points): 7 s (bands at 10 k-points) and 12 s (bands at 77 k-points) on 16 vCPUs (AMD EPYC).", "r²SCAN+SOC single point with band energies, 6 runs (36 atoms, 40 k-points): from 15 s (bands at 6 k-points) to 70 s (bands at 112 k-points) on 16 vCPUs (AMD EPYC), summing to 3.5 min.", "Gaussian-process model of a hybrid's correction to the bands, 4 runs: 1 to 3 s each on 4 vCPUs (Intel Xeon), summing to 7 s.", "HSE06+SOC single point with band energies, 3 runs (36 atoms, 12 k-points, light settings): from 98 s to 2.4 min (both of those: bands at 12 k-points) on 16 vCPUs (AMD EPYC), summing to 6.2 min.", "BoltzTraP2, band interpolation and Boltzmann transport (36 atoms, 13 bands, 244 irreducible k-points): 5 s on 4 vCPUs (Intel Xeon).", "BoltzTraP2, band interpolation and search for valleys (36 atoms, 13 bands, 244 irreducible k-points): 2 s on 4 vCPUs (Intel Xeon).", "Together these used 2.8 vCPU-hours."]}}